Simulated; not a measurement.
{"material": "amorphous SiO₂/largely crystalline HfO₂ with an oxide layer of 75% Tb and 25% P", "family": "dipole layers between amorphous silica and largely crystalline hafnia", "design": {"dopant": "Tb", "codopant": "P", "share": 25}, "added_cations_1e14_per_cm2": {"P": 1.81, "Tb": 5.44}, "method": "Learned potentials made this structure. NEP89 quenched the two films, and PET-MAD relaxed them, and then, with every mass set to 25 u, melted the middle of the stack at 5000 K, held it at 3200 K for 4.5 ps, cooled it to 1400 K in 9 ps and then to 100 K, and relaxed it. r²SCAN in our DFT code at 500 eV (PAW, Γ point, dipole correction) then relaxed it for up to 12 steps, towards 0.12 eV/Å. Atoms tagged 0 stayed where the potentials put them, and those tagged 2 moved as one body. The undoped stacks' and crystalline oxides' values were calculated beforehand in our DFT code, with the same PAW files. A threshold shift is the vacuum step of a blank, which is the same stack with a layer of HfO₂, less this stack's. The learned potential is poor for open 4f shells, so it melted Y in place of Tb, and only the DFT relaxation tells the two apart. There Tb is trivalent, with its 4f electrons held in the core, so their levels are left out of the gap. In trials with P alone, no chain of bonds joined the silica to the hafnia in 3 of 16 cells. The shift of such a cell is that of two separate faces with the oxide between them, and not of a bonded gate stack.", "check_against_measurements": "This method missed its check: for six elements, differences between mean shifts were 0.32 V off, where 0.25 was allowed and predicting no change gives 0.44. That supports a large change's direction, and not its size. The other quantities are unchecked. No measured shift was compared for P. No measured shift was compared for Tb.", "limits": "There is no silicon channel, gate metal or fixed charge, and the layer was put at the interface by hand. The potentials have no explicit long-range electrostatics. PET-MAD's energies favour large dipoles more than r²SCAN's do, so it probably exaggerates differences between layers. The slab's free faces can set its gap. The melt's height is fixed by an assumed volume for each oxide, which the added thickness mostly repeats.", "note": "This is one small glass. Its step scatters from glass to glass by 0.6 to 1.2 V, depending on the layer, so only the mean of many is a prediction. A state's shares are as our DFT code divides it among the atoms, and another division would give other shares.", "caution": "Some of these results are doubtful; see the notes after them.", "zero_of_the_shifts": "The blank only adds HfO₂ to HfO₂, which should shift nothing, yet its vacuum step lies 0.26 ± 0.05 V from that of the stack with no layer, for an unknown cause. So the zero of these shifts is unsure by about that much, and those from the blank were mostly more negative than the measured ones.", "threshold_shift_of_all_cells_V": {"mean": -0.314, "standard_error": 0.079, "cells": 126, "mean_from_the_stack_with_no_layer": -0.048}, "r2SCAN": {"vacuum_step_hafnia_less_silica_eV": -1.646, "slab_gap_eV": 4.092, "highest_filled_state_shares": {"O": 0.94, "Si": 0.01, "Hf": 0.05, "Tb": 0.01, "P": 0.0}, "lowest_empty_state_shares": {"O": 0.39, "Si": 0.0, "Hf": 0.61, "Tb": 0.01, "P": 0.0}, "threshold_shift_V": 0.73, "largest_force_left_eV_per_angstrom": 0.109, "dopants": {"P": {"effective_coordination_number": 3.97, "oxygen_bond_angstrom": 1.538, "share_of_its_oxygens_on_Si": 0.12, "share_of_its_oxygens_on_Hf": 0.62}, "Tb": {"effective_coordination_number": 5.52, "oxygen_bond_angstrom": 2.282, "share_of_its_oxygens_on_Si": 0.17, "share_of_its_oxygens_on_Hf": 0.74}}, "Si_O_Si_bridges": 45, "oxygens_on_one_Si": 6, "O_O_bonds": 0}, "structure_from_the_learned_potentials": {"cell_angstrom": [10.5, 10.5, 30.0], "elements": "O O O O O O O O O O Si O O Si O Si O Si Si Si O O Si O Si Si O O O O O O O O O Si Si Si Si O O O O Si Si Si Si O O O O O O Si O Si Si Si O Si Si O O O Si O O O O O O O O O Hf O O Hf O O O O Hf Hf O Hf Hf O O O O O O O Hf Hf Hf O O O Hf O O O O Hf O O O O O Hf Hf O O O O Hf O O O Hf Hf O O Hf Hf O O O Hf O Hf O O Hf Hf O Hf O Hf O O O Tb O O O Tb O O O Tb O O P O O Tb P Tb O O Tb O O", "tags": "1111110101100110011011001100011111101000000011001010110101000101010000002122121222221111211211111221122111122212122222112121221122222111112122111111111111111111111111", "positions_angstrom": [[1.79, 9.562, 13.309], [4.722, 6.739, 13.683], [10.174, 9.908, 11.323], [1.5, 0.54, 10.048], [9.661, 4.826, 11.404], [0.014, 8.033, 13.246], [4.453, 9.65, 7.039], [10.124, 0.273, 13.89], [8.537, 1.467, 6.591], [8.545, 7.149, 10.72], [3.789, 6.083, 12.537], [7.376, 3.233, 5.278], [0.946, 4.693, 7.28], [2.393, 3.383, 12.919], [5.699, 0.252, 10.951], [6.876, 3.673, 9.201], [5.668, 2.308, 6.803], [6.351, 10.331, 12.403], [1.423, 2.094, 10.535], [7.638, 4.477, 6.319], [7.436, 4.77, 10.217], [6.99, 2.117, 9.668], [7.037, 1.801, 6.063], [3.736, 7.984, 9.098], [10.055, 3.549, 12.369], [0.066, 10.301, 9.793], [4.227, 7.091, 6.692], [0.634, 2.072, 6.871], [2.06, 8.692, 7.173], [7.702, 9.484, 11.964], [2.386, 6.928, 12.5], [4.335, 6.154, 11.003], [6.534, 1.096, 13.391], [0.021, 2.349, 11.318], [7.127, 7.149, 12.922], [10.15, 5.696, 7.303], [7.405, 7.928, 11.536], [1.544, 3.213, 7.609], [5.978, 0.838, 9.45], [6.539, 0.26, 5.686], [0.088, 8.867, 9.005], [5.784, 6.479, 8.668], [7.687, 3.846, 7.817], [4.573, 2.698, 7.929], [5.988, 7.739, 13.94], [4.935, 7.157, 9.874], [0.469, 8.68, 7.423], [9.09, 5.178, 6.178], [6.037, 8.046, 10.648], [5.279, 3.87, 8.843], [5.524, 9.219, 13.331], [10.352, 9.984, 6.647], [0.975, 4.114, 12.986], [0.1, 9.659, 12.856], [9.738, 0.863, 8.778], [1.635, 7.902, 13.527], [5.798, 6.813, 7.061], [8.84, 5.612, 10.276], [4.536, 1.378, 8.885], [9.944, 0.983, 7.177], [3.575, 8.362, 7.509], [6.585, 7.745, 15.434], [6.461, 5.6, 6.232], [2.581, 2.312, 14.119], [6.073, 9.755, 6.902], [2.619, 2.548, 11.528], [9.519, 5.755, 8.797], [6.605, 8.215, 6.75], [3.15, 3.108, 7.268], [6.627, 10.364, 8.318], [1.504, 2.949, 9.197], [10.481, 7.232, 6.906], [4.596, 1.349, 22.905], [8.404, 0.786, 18.977], [1.094, 8.07, 24.294], [1.091, 9.324, 22.711], [8.563, 9.776, 16.014], [6.342, 5.486, 23.194], [3.519, 0.682, 15.964], [1.096, 6.599, 22.907], [6.342, 4.111, 24.664], [8.09, 9.326, 22.712], [9.843, 5.487, 23.194], [4.595, 2.818, 24.296], [6.197, 1.141, 16.227], [9.782, 6.479, 19.045], [9.45, 4.337, 16.568], [9.584, 5.333, 20.823], [8.093, 6.602, 22.904], [0.848, 7.646, 19.574], [2.92, 5.282, 21.077], [1.096, 4.073, 22.714], [6.233, 10.457, 20.992], [9.16, 3.755, 18.507], [2.739, 6.554, 19.456], [1.182, 9.317, 20.615], [4.952, 10.306, 17.185], [2.845, 1.671, 24.722], [2.843, 4.112, 24.673], [4.638, 1.604, 18.367], [8.392, 3.678, 20.49], [9.839, 1.672, 24.722], [2.845, 6.922, 24.722], [4.903, 7.131, 19.478], [1.663, 2.598, 18.523], [4.688, 9.09, 20.596], [2.924, 8.024, 20.835], [6.343, 9.362, 24.67], [8.094, 1.354, 22.896], [4.594, 6.601, 22.903], [2.892, 0.021, 21.081], [9.841, 0.236, 23.195], [4.625, 3.917, 20.543], [6.342, 6.92, 24.721], [9.843, 6.922, 24.72], [4.599, 9.325, 22.709], [4.59, 4.074, 22.713], [2.843, 0.236, 23.194], [4.546, 3.565, 16.182], [8.87, 8.296, 18.939], [1.092, 1.349, 22.911], [2.953, 1.164, 19.314], [4.595, 8.07, 24.294], [6.48, 3.223, 19.923], [2.844, 9.363, 24.663], [8.093, 2.82, 24.29], [7.857, 8.325, 16.91], [9.924, 2.482, 20.583], [8.093, 4.078, 22.708], [6.348, 1.669, 24.719], [8.092, 8.071, 24.295], [9.842, 4.114, 24.666], [6.346, 0.234, 23.194], [1.141, 5.314, 18.895], [3.572, 4.524, 12.983], [10.158, 1.566, 18.529], [8.012, 9.744, 20.151], [7.309, 6.133, 18.998], [1.093, 2.822, 24.299], [10.219, 1.623, 16.558], [2.844, 5.484, 23.199], [9.838, 9.363, 24.667], [9.82, 10.065, 21.067], [3.989, 4.726, 18.85], [4.718, 1.975, 14.718], [1.077, 0.181, 19.103], [6.101, 5.537, 21.039], [6.702, 7.973, 20.723], [1.407, 0.638, 15.32], [3.17, 2.597, 20.713], [9.213, 6.3, 17.092], [0.781, 4.235, 16.045], [6.168, 2.98, 17.51], [3.869, 9.775, 18.886], [9.102, 3.022, 13.519], [2.621, 8.094, 16.346], [2.612, 6.897, 17.345], [6.518, 9.27, 18.078], [2.617, 4.255, 17.076], [6.307, 6.678, 19.988], [1.239, 3.798, 20.483], [7.844, 3.309, 16.053], [1.594, 9.188, 16.562], [8.342, 1.329, 14.94], [4.054, 8.605, 16.285], [2.197, 7.4, 14.982]]}, "structure_after_r2SCAN": {"cell_angstrom": [10.5, 10.5, 30.0], "elements": "O O O O O O O O O O Si O O Si O Si O Si Si Si O O Si O Si Si O O O O O O O O O Si Si Si Si O O O O Si Si Si Si O O O O O O Si O Si Si Si O Si Si O O O Si O O O O O O O O O Hf O O Hf O O O O Hf Hf O Hf Hf O O O O O O O Hf Hf Hf O O O Hf O O O O Hf O O O O O Hf Hf O O O O Hf O O O Hf Hf O O Hf Hf O O O Hf O Hf O O Hf Hf O Hf O Hf O O O Tb O O O Tb O O O Tb O O P O O Tb P Tb O O Tb O O", "tags": "1111110101100110011011001100011111101000000011001010110101000101010000002122121222221111211211111221122111122212122222112121221122222111112122111111111111111111111111", "positions_angstrom": [[1.777, 9.628, 13.017], [4.678, 6.804, 13.579], [10.059, 9.971, 11.256], [1.484, 0.537, 10.066], [9.623, 4.91, 11.367], [0.004, 8.097, 13.139], [4.453, 9.65, 7.039], [10.126, 0.357, 13.777], [8.537, 1.467, 6.591], [8.497, 7.201, 10.652], [3.783, 6.117, 12.431], [7.376, 3.233, 5.278], [0.946, 4.693, 7.28], [2.393, 3.481, 12.792], [5.649, 0.235, 10.919], [6.876, 3.673, 9.201], [5.668, 2.308, 6.803], [6.343, 10.369, 12.353], [1.422, 2.094, 10.527], [7.638, 4.477, 6.319], [7.411, 4.792, 10.206], [6.991, 2.118, 9.678], [7.037, 1.801, 6.063], [3.736, 7.984, 9.098], [10.11, 3.689, 12.315], [0.051, 10.308, 9.766], [4.227, 7.091, 6.692], [0.634, 2.072, 6.871], [2.06, 8.692, 7.173], [7.683, 9.518, 11.923], [2.38, 6.956, 12.29], [4.373, 6.105, 10.929], [6.534, 1.2, 13.233], [0.045, 2.414, 11.342], [7.11, 7.186, 12.881], [10.15, 5.696, 7.303], [7.378, 7.972, 11.494], [1.544, 3.213, 7.609], [5.978, 0.838, 9.45], [6.539, 0.26, 5.686], [0.088, 8.867, 9.005], [5.784, 6.479, 8.668], [7.687, 3.846, 7.817], [4.573, 2.698, 7.929], [5.951, 7.774, 13.88], [4.936, 7.166, 9.85], [0.469, 8.68, 7.423], [9.09, 5.178, 6.178], [5.995, 8.083, 10.64], [5.279, 3.87, 8.843], [5.54, 9.286, 13.323], [10.352, 9.984, 6.647], [1.052, 4.328, 12.768], [0.074, 9.729, 12.754], [9.738, 0.863, 8.778], [1.642, 7.983, 13.277], [5.798, 6.813, 7.061], [8.795, 5.663, 10.239], [4.536, 1.378, 8.885], [9.944, 0.983, 7.177], [3.575, 8.362, 7.509], [6.51, 7.698, 15.38], [6.461, 5.6, 6.232], [2.468, 2.459, 14.031], [6.073, 9.755, 6.902], [2.655, 2.552, 11.474], [9.519, 5.755, 8.797], [6.605, 8.215, 6.75], [3.15, 3.108, 7.268], [6.627, 10.364, 8.318], [1.504, 2.949, 9.197], [10.481, 7.232, 6.906], [4.555, 1.678, 22.484], [8.335, 1.1, 18.604], [1.052, 8.4, 23.873], [1.05, 9.654, 22.29], [8.402, 9.898, 15.746], [6.301, 5.815, 22.773], [3.488, 0.947, 15.845], [1.055, 6.928, 22.486], [6.301, 4.44, 24.243], [8.049, 9.656, 22.29], [9.802, 5.817, 22.773], [4.554, 3.148, 23.875], [6.172, 1.408, 15.963], [9.84, 6.716, 18.646], [9.37, 4.615, 16.109], [9.574, 5.656, 20.435], [8.052, 6.931, 22.483], [0.871, 7.933, 19.17], [2.906, 5.565, 20.676], [1.055, 4.402, 22.293], [6.184, 10.761, 20.598], [9.158, 4.137, 18.126], [2.736, 6.867, 19.119], [1.143, 9.625, 20.196], [4.989, 10.554, 16.914], [2.804, 2.0, 24.301], [2.802, 4.441, 24.252], [4.711, 1.829, 18.137], [8.371, 4.006, 20.097], [9.797, 2.002, 24.3], [2.804, 7.252, 24.301], [4.846, 7.432, 19.078], [1.636, 2.888, 18.099], [4.66, 9.385, 20.193], [2.898, 8.333, 20.496], [6.302, 9.692, 24.248], [8.053, 1.683, 22.475], [4.552, 6.93, 22.482], [2.827, 0.339, 20.658], [9.8, 0.566, 22.774], [4.607, 4.164, 20.163], [6.301, 7.249, 24.3], [9.802, 7.251, 24.299], [4.558, 9.655, 22.288], [4.549, 4.403, 22.292], [2.802, 0.566, 22.773], [4.496, 3.814, 15.843], [8.887, 8.522, 18.642], [1.051, 1.678, 22.49], [2.923, 1.457, 18.884], [4.554, 8.4, 23.873], [6.479, 3.518, 19.579], [2.802, 9.693, 24.242], [8.052, 3.15, 23.869], [7.819, 8.433, 16.714], [9.876, 2.786, 20.208], [8.052, 4.408, 22.287], [6.307, 1.999, 24.298], [8.051, 8.4, 23.874], [9.801, 4.443, 24.244], [6.304, 0.563, 22.772], [1.162, 5.6, 18.499], [3.616, 4.558, 12.903], [10.103, 1.857, 18.222], [7.945, 10.024, 19.745], [7.209, 6.466, 18.538], [1.052, 3.151, 23.877], [10.121, 1.849, 16.266], [2.803, 5.813, 22.778], [9.797, 9.693, 24.246], [9.789, 10.392, 20.638], [4.027, 4.952, 18.471], [4.68, 2.185, 14.46], [1.03, 0.464, 18.664], [6.058, 5.832, 20.618], [6.644, 8.242, 20.367], [1.342, 0.853, 15.192], [3.124, 2.874, 20.307], [9.206, 6.584, 16.706], [0.714, 4.492, 15.68], [6.096, 3.334, 17.217], [3.775, 10.017, 18.5], [9.235, 3.262, 13.566], [2.693, 8.305, 16.028], [2.727, 7.117, 17.026], [6.516, 9.51, 17.918], [2.576, 4.578, 16.689], [6.247, 6.98, 19.58], [1.226, 4.075, 20.075], [7.741, 3.551, 15.778], [1.619, 9.343, 16.262], [8.285, 1.48, 14.79], [4.099, 8.867, 15.916], [2.265, 7.539, 14.716]]}, "notes_on_the_results": {"known_limit": "Where our DFT code holds a lanthanide's 4f shell in the core, it uses pslibrary's PAW files with an added f projector. That projector was set by agreement with VASP, so a repeat in VASP isn't wholly independent. "}, "run_times": ["melt and quench of 2 cells with the learned potential PET-MAD, 64 runs (166 atoms): 2,420 to 5,360 s each on 4 vCPUs (AMD EPYC, Intel Xeon).", "r²SCAN relaxation in our DFT code, 128 runs (166 atoms): 146 to 1,028 s each on 16 vCPUs (AMD EPYC, Intel Xeon).", "HSE06 single point in our DFT code, 4 runs (166 atoms): 544 to 955 s each on 16 vCPUs (AMD EPYC, Intel Xeon)."]}